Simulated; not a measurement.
{"formula": "Ba5Ga2Bi", "space_group": "I4/mcm", "property": "Bader charges", "method": {"name": "r²SCAN, with Bader's analysis of the density", "program": "our DFT code", "known_error": "In our tests on over 100 crystals, our DFT code's and VASP's mean charges of an element differed by 0.01 e in the median, and by about 0.3 e at most, in perchlorates, where our DFT code's match a calculation with all the electrons."}, "notes": ["A Bader charge is not an oxidation state: in a salt it's usually smaller, and in an alloy it also counts how the atoms share the space.", "Our own script averages the atoms' charges, and gives any maximum of the density on a bond between two like atoms of a non-metal or metalloid to those atoms.", "Electrons between the atoms, as in an electride, count as an atom's unless the density has a maximum there.", "The values leave out spin–orbit coupling."], "caution": "The crystal's structure or ground state is in some doubt; see the notes after the results.", "structure": {"cell": {"a": 9, "c": 16.402}, "sites": [["Ba", "4c", 0, 0, 0], ["Ba", "16l", 0.1771, 0.6771, 0.1419], ["Ga", "8h", 0.3983, 0.8983, 0], ["Bi", "4a", 0, 0, 0.25]], "relaxed_in": "r²SCAN", "starting_structure": "a calculated one from the Alexandria database"}, "values": {"mean_charges_e": {"Ba": 1.03, "Ga": -1.54, "Bi": -1.97}, "mean_basin_volumes_Å3": {"Ba": 35.9, "Ga": 43.7, "Bi": 62.6}, "electrons_outside_the_atoms_per_formula_unit": 0.1}, "ground_state": {"method": "r²SCAN", "program": "our DFT code", "energy_above_hull_meV_per_atom": 0, "magnetic_order": "ferromagnetic", "kind_of_order_is_decided_in_this_method": false}, "notes_on_the_results": {"notes": ["The density has maxima away from the nuclei, whose 0.10 electrons per formula unit belong to no atom.", "The remaining notes are on the crystal's structure and ground state.", "The magnetic order is undecided, since the lowest states are too close to rank with confidence. DFT often gives a metal weak moments that the real one lacks, so this one's may not be real."]}, "run_times": {"this_property": ["Our DFT code, r²SCAN single point with Bader charges (16 atoms, 147 k-points, spin-polarised): 59 s on 16 vCPUs (AMD EPYC)."]}}